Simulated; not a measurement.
{"formula": "CaInGaF6", "space_group": "P312", "property": "refractive index and optical absorption", "method": {"name": "r²SCAN by independent particles, moved to HSE06's gap, without excitons, local fields, phonons or spin–orbit coupling", "program": "dft", "known_error": "In our tests on 54 crystals with direct gaps over 1.2 eV, it missed the refractive index measured below the gap by 3% on average, while Abbe numbers were about a quarter too high, and absorption near the edge was often only half the measured."}, "notes": ["The onsets rest on HSE06's gap, which is too narrow in such halides, and leave out excitons, which lower a real edge and so take back part of that error. In our tests on five, that gap lay from 1.5 eV under the measured edge of absorption to 0.3 above it.", "The remaining notes are on the crystal's structure and ground state.", "The gap of a halide in r²SCAN is typically 25 to 35% too narrow, by our tests."], "values": {"refractive_index_at_long_wavelengths": 1.57, "electronic_permittivity": 2.46, "refractive_index_at_589_nm": 1.6, "refractive_index_at_589_nm_by_polarisation": {"across c": 1.6, "along c": 1.59}, "birefringence_at_long_wavelengths": 0.015, "birefringence_at_589_nm": 0.017, "abbe_number": 26, "onset_of_direct_absorption_at_1_per_μm_eV": 5.06, "onset_above_band_gap_eV": 0.21, "onset_of_direct_absorption_at_10_per_μm_eV": 5.14, "direct_absorption_at_589_nm_per_μm": 0, "efficiency_of_an_ideal_solar_cell_0.5_μm_thick_by_direct_absorption_percent": 0.0}, "structure": {"cell": {"a": 5.667, "c": 5.632}, "sites": [["Ca", "1a", 0, 0, 0], ["In", "1d", "1/3", "2/3", 0.5], ["Ga", "1e", "2/3", "1/3", 0], ["F", "6l", 0.3794, 0.0661, 0.8098]], "relaxed_in": "r²SCAN", "starting_structure": "a calculated one from the Alexandria database"}, "ground_state": {"method": "r²SCAN", "program": "dft", "energy_above_hull_meV_per_atom": 69, "magnetic_order": "none"}, "notes_on_the_results": {"notes": ["Every transition is moved up by 0.73 eV, which makes the least direct gap 5.04 eV, as in HSE06. The band gap in HSE06 is 4.84 eV, and without phonons nothing is absorbed between the two.", "The transition across r²SCAN's least direct gap, at A, is allowed: its Kane energy 2|p|²/m is 2.86 eV, as a mean over polarisations (0.00 across c and 8.6 along c).", "The polarisations' onsets lie close together: their spread, from where one reaches 1 per μm to where all do, is 0.04 eV.", "Up to 12 eV, the mean ε₂, smoothed, has 5 peaks, of which the lowest in energy and the most prominent are 3.3 at 5.7 eV, 3.0 at 6.6 eV, 1.4 at 9.8 eV and 1.3 at 11.5 eV."]}, "run_times": {"this_property": ["HSE06 single point with band energies (9 atoms, 4×4×4 k-mesh, bands at 1 k-point): 21 s on 16 vCPUs (AMD EPYC).", "r²SCAN single point with independent-particle optics, 2 runs (9 atoms, 5×5×5 k-mesh): 11 s (1 k-point for the optics, 23 empty bands) and 5.6 min (37 empty bands) on 4 vCPUs (AMD EPYC).", "Together these used 29 vCPU-minutes."]}}